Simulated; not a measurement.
{"formula": "SnSb2F8", "space_group": "C2/m", "property": "spin–orbit splittings at the band edges", "method": {"name": "r²SCAN with spin–orbit coupling", "program": "dft", "known_error": "In our tests on 11 semiconductors with no atom heavier than tellurium, r²SCAN's split-off energies were typically 5% under the measured ones (in Carrier and Wei, arXiv:cond-mat/0403409), while its gaps are usually too narrow, and its spin splittings have had only one test against measurement (Sakano et al., arXiv:1205.3005)."}, "notes": ["The bands, and so the gap, were made self-consistent with spin–orbit coupling, with no atom moved.", "The crystal has an inversion, which with time reversal keeps every level twofold, so no band's spins are split.", "Coordinates of k are in the reciprocal axes of the conventional cell.", "The remaining notes are on the crystal's structure and ground state.", "The gap of a halide in r²SCAN+rVV10 is typically 25 to 35% too narrow, by our tests."], "values": {"r²SCAN_gap_without_the_coupling_eV": 3.57, "r²SCAN_gap_with_the_coupling_eV": 3.53, "valence_top_at": "zone-boundary point k = (0, 0, 0.5)", "conduction_bottom_at": "zone-boundary point k = (0, 0, 0.5)", "valence_spin_splitting_meV": 0, "valence_spin_splitting_coefficient_α_eV_Å": 0, "conduction_spin_splitting_meV": 0, "conduction_spin_splitting_coefficient_α_eV_Å": 0}, "structure": {"cell": {"a": 10.718, "b": 7.467, "c": 4.637, "beta": 103.31}, "sites": [["Sn", "2a", 0, 0, 0], ["Sb", "4i", 0.3069, 0, 0.5377], ["F", "4i", 0.1239, 0, 0.657], ["F", "4i", 0.4077, 0, 0.222], ["F", "8j", 0.1968, 0.1746, 0.2509]], "relaxed_in": "r²SCAN+rVV10", "starting_structure": "a calculated one from the Alexandria database"}, "ground_state": {"method": "r²SCAN+rVV10", "program": "dft", "energy_above_hull_meV_per_atom": 120, "magnetic_order": "none"}, "notes_on_the_results": {"notes": ["Without the coupling, neither edge is a threefold level that lies clear of the other bands, so no split-off energy is given."]}, "run_times": {"this_property": ["r²SCAN single point, 2 runs (11 atoms): 5 s (60 k-points) and 15 s (200 k-points) on 4 vCPUs (AMD EPYC).", "r²SCAN single point with band energies (11 atoms, 60 k-points, bands at 117 k-points): 8 s on 16 vCPUs (AMD EPYC).", "r²SCAN single point with band energies, 2 runs (11 atoms, 60 k-points): 8 s (bands at 25 k-points) and 9 s (bands at 16 k-points) on 4 vCPUs (AMD EPYC).", "r²SCAN+SOC single point with band energies (11 atoms, 60 k-points, with a search for the band edges over many further k-points): 8 s on 16 vCPUs (AMD EPYC).", "Together these used 6.7 vCPU-minutes."]}}